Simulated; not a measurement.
{"formula": "Ag2Ga2Sn", "space_group": "C2/m", "property": "Mössbauer parameters", "of": {"nucleus": "119Sn"}, "method": {"name": "r²SCAN", "program": "dft", "known_error": "In our tests its isomer shifts missed 27 measured ones by 0.12 mm/s on average, and its splittings were typically a quarter off, and too large for tin(II)."}, "notes": ["The parameters are for atoms at rest. Velocities are for the γ ray of 23.87 keV. The splitting has the sign of eQVzz, for the excited level's tabulated quadrupole moment Q of −132 mb (Stone, IAEA, INDC(NDS)-0833, 2021).", "The isomer shift is against CaSnO₃ or SnO₂, from the density at the nucleus by a straight line that is fitted to the measured shifts of 27 sites. How well it ranks similar crystals hasn't been tested.", "Spin–orbit coupling is left out, which can move the gradients at and beside Sn. In our tests it moved some heavy elements' by next to nothing, and Bi's in Bi₂Se₃ by over half.", "The remaining notes are on the crystal's structure and ground state.", "r²SCAN puts grey tin, the reference for Sn, about 0.1 eV per atom too far below white tin, the metal (against the real difference in Mehl et al., arXiv:2010.07168). So a metal's formation energy can be about 0.1 eV too high for each Sn atom, as our fit to measured intermetallics also finds, with a wide scatter. That changes its energy above the hull only where elemental Sn is a competing phase."], "structure": {"cell": {"a": 8.775, "b": 4.035, "c": 6.565, "beta": 122.96}, "sites": [["Ag", "4i", 0.1806, 0, 0.7556], ["Ga", "4i", 0.4013, 0, 0.5965], ["Sn", "2a", 0, 0, 0]], "relaxed_in": "r²SCAN", "starting_structure": "a calculated one from the Alexandria database"}, "values": {"sites": {"Sn": {"isomer_shift_mm_per_s": 2.48, "quadrupole_splitting_mm_per_s": 1.53, "Vzz_1e21_V_per_m2": -18.2, "asymmetry": 0.3, "Vzz_axis": "towards a neighbouring Ag"}}}, "ground_state": {"method": "r²SCAN", "program": "dft", "energy_above_hull_meV_per_atom": 129, "magnetic_order": "none"}, "notes_on_the_results": {"notes": ["By Löwdin's projections, Sn's valence shell holds 1.56 s and 2.65 p electrons, of which the p orbital along the axis of Vzz holds 1.07 electrons, and the two across it 0.79 each on average. These counts move charge from anions to cations, so they compare only between sites with like neighbours, and to about 0.03 electron. In our tests such counts followed large changes of a gradient, but not always those of about 10%. In a few test crystals an s electron was worth about +3.6 mm/s of shift, and a p electron −0.4."]}, "run_times": {"this_property": ["r²SCAN single point with electric field gradients, 2 runs (5 atoms): 8 s (2,160 k-points) and 37 s (4,160 k-points) on 16 vCPUs.", "r²SCAN single point (5 atoms, 960 k-points): 24 s on 4 vCPUs (AMD EPYC).", "Together these used 14 vCPU-minutes."]}}